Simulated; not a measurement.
{"formula": "LaB2O4F", "space_group": "Pbca", "property": "band gap", "method": {"name": "HSE06, without phonons or spin–orbit coupling, but for the values that name the coupling", "program": "dft"}, "values": {"band_gap_eV": 7.65, "gap_type": "direct", "valence_top_at": "Γ", "conduction_bottom_at": "Γ", "least_direct_gap_eV": 7.65, "band_gap_with_spin_orbit_eV": 7.62}, "structure": {"cell": {"a": 7.324, "b": 8.245, "c": 12.676}, "sites": [["La", "8c", 0.2479, 0.1134, 0.0234], ["B", "8c", 0.1543, 0.66, 0.3274], ["B", "8c", 0.2392, 0.5899, 0.7286], ["O", "8c", 0.0732, 0.6032, 0.4139], ["O", "8c", 0.1907, 0.6729, 0.8202], ["O", "8c", 0.2063, 0.5702, 0.2407], ["O", "8c", 0.2281, 0.6435, 0.6305], ["F", "8c", 0.0689, 0.1342, 0.4505]], "relaxed_in": "r²SCAN", "starting_structure": "a calculated one from the Materials Project"}, "ground_state": {"method": "r²SCAN", "program": "dft", "energy_above_hull_meV_per_atom": 17, "band_gap_eV": 5.87, "magnetic_order": "none"}, "notes_on_the_results": {"notes": ["The gap with spin–orbit coupling is HSE06's, less the 0.03 eV that the coupling takes from the gap in r²SCAN on this structure."], "on_the_method": {"known_error": "In our tests on 19 crystals other than halides to which it gave over 6 eV, HSE06 missed the measured gap, mostly an edge of absorption, by 0.65 eV on average, and was usually too narrow."}}, "run_times": {"this_property": ["HSE06 single point with band energies (64 atoms, 8 k-points, bands at 4 k-points): 44 s on 32 vCPUs (AMD EPYC).", "r²SCAN+SOC single point with band energies (64 atoms, 18 k-points, with a search for the band edges over many further k-points): 96 s on 16 vCPUs (AMD EPYC).", "Together these used 49 vCPU-minutes.", "Of these, the runs added for a study of the band edges with spin–orbit coupling (methods run: r²SCAN+SOC) used 26 vCPU-minutes.", "A calculation may also rest on runs that weren't added for it."]}}